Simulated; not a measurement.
{"formula": "DyBO3", "space_group": "P-1", "property": "orbital make-up of the electronic states", "method": {"name": "r²SCAN, with Löwdin's projections of the states", "program": "our DFT code", "known_error": "In our tests on 61 crystals, our DFT code and VASP agreed within 0.05 eV on a centre and 1 point on a share nine times in ten, but another choice of orbitals often changes a share by 10 to 60% of itself, and typically moves a centre by 0.1 eV, or by 0.3 for an early metal's d and 0.7 for a metal's p."}, "notes": ["Our DFT code projects the states on free atoms' orbitals, made orthogonal by Löwdin's method, and our own script averages over energy, so counts and shares are approximate.", "A shell's centre is the mean energy of the middle 80% of its filled states, over all its element's atoms, and its marks are the means around their 10% and 90% points. Its count includes its share of the bonds, so a formally empty shell has one too.", "What a shell has below the lowest energy that is counted, as in the 2s bands of N, O and F, is left out, so its count can be short.", "Energies are from the valence-band top, and states are counted down to −12 eV. A shell may have gaps between its marks, so its centre is a mean and needn't be a level. Weight in a distant band can pull a mark far out, and the centre too.", "The shares of the highest filled and the lowest empty state are means over any states that are degenerate with them. Those within 0.3 eV can differ, since a flatter band nearby can outweigh that state.", "The rest of the states lies in shells that aren't named, such as most elements' outer s, or in no orbital, as between the atoms. Most metals' empty p shells aren't projected on, so their neighbours' counts and shares take in part of that weight.", "The d shell of Dy is wide enough to take in part of the neighbours' states, so its weight in the filled states can be too high.", "The remaining notes are on the crystal's structure and ground state.", "The measured crystal that matches it was made under high pressure, and may be only metastable at normal pressure.", "A real form can lie above another if it is made at high pressure or temperature. DFT can also misrank two forms, as r²SCAN puts rutile above anatase, and hcp Co above bcc.", "Dy is calculated as trivalent, with its 4f electrons held in the core, so their moment and levels are left out. Its PAW file is pslibrary's, regenerated with an added f projector that was set by agreement with VASP.", "The gap in r²SCAN is usually too narrow, but the 4f levels that are left out, above all Pr's and Tb's, can really lie inside a wide gap, and make the real one narrower still."], "caution": "The crystal's structure or ground state is in some doubt; see the notes after the results.", "structure": {"cell": {"a": 6.109, "b": 6.35, "c": 6.354, "alpha": 92.3, "beta": 107.82, "gamma": 108.03}, "sites": [["Dy", "2i", 0.0542, 0.3435, 0.2712], ["Dy", "2i", 0.4396, 0.2209, 0.8189], ["B", "2i", 0.0225, 0.7863, 0.2386], ["B", "2i", 0.4853, 0.2675, 0.2793], ["O", "2i", 0.0355, 0.0243, 0.774], ["O", "2i", 0.0906, 0.3688, 0.6451], ["O", "2i", 0.1528, 0.7174, 0.1246], ["O", "2i", 0.3697, 0.385, 0.1274], ["O", "2i", 0.3815, 0.8392, 0.7958], ["O", "2i", 0.4451, 0.261, 0.4762]], "relaxed_in": "r²SCAN", "starting_structure": "a measured one from the Crystallography Open Database"}, "values": {"filled_shells": {"Dy 5d": {"electrons_per_atom": 1.2, "centre_eV": -3.12, "lower_mark_eV": -5.6, "upper_mark_eV": -0.9}, "B 2p": {"electrons_per_atom": 1.0, "centre_eV": -4.29, "lower_mark_eV": -5.2, "upper_mark_eV": -2.8}, "O 2p": {"electrons_per_atom": 4.9, "centre_eV": -2.57, "lower_mark_eV": -5.4, "upper_mark_eV": -0.5}}, "shares_within_0.3_eV_of_the_valence_band_top_percent": {"O 2p": 95, "Dy 5d": 3, "the rest": 1}, "shares_within_0.3_eV_of_the_conduction_band_bottom_percent": {"Dy 5d": 70, "B 2p": 14, "O 2p": 6, "the rest": 9}, "shares_of_the_highest_filled_state_percent": {"O 2p": 97, "Dy 5d": 2, "the rest": 1}, "shares_of_the_lowest_empty_state_percent": {"Dy 5d": 70, "B 2p": 18, "O 2p": 6, "the rest": 6}}, "ground_state": {"method": "r²SCAN", "program": "our DFT code", "energy_above_hull_meV_per_atom": 23, "magnetic_order_without_4f_moments": "none"}, "notes_on_the_results": {"notes": ["The remaining notes are on the crystal's structure and ground state.", "The crystal lies 23 meV per atom above another structure of this formula, one built by analogy with a form of ErBO₃, in space group C2/c."]}, "run_times": {"this_property": ["Our DFT code, r²SCAN single point with density of states (20 atoms, 5×5×5 k-mesh, 10×10×10 k-mesh for the density of states): 52 s on 16 vCPUs (AMD EPYC)."]}}